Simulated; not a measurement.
{"formula": "Y3Pt4In7", "space_group": "C2/m", "property": "optical response and colour of a metal", "method": {"name": "r²SCAN", "program": "dft", "known_error": "In our tests on 21 metals, its reflectance near 633 nm missed the measured one by 4 percentage points in the median, but by 19 to 28 in copper, TiN and AuAl₂, and in an earlier test by 38 in VN."}, "notes": ["The spectrum is that of independent particles, without local fields or spin–orbit coupling. The free electrons' damping isn't calculated, but taken as 0.1 eV. The transitions between bands are smeared by 0.1 eV, and their lifetimes, which would smooth peaks and dips, are left out.", "A reflectance is a flat surface's at normal incidence, and the colour is that of its mirror reflection in daylight. They and ε are means over polarisations. The film is free-standing and has that mean ε, and the sunlight is AM1.5G. The sphere is far smaller than the wavelength, and a value for a range is a mean over photon energy.", "The lowest plasmon is taken as the first energy at which ε₁ rises through zero with an ε₂ under 2, or under 5 if that zero is sharp. The strongest peak of energy loss can lie far higher. Over 8 eV ε₁ often grazes zero, so the plasmon can be many eV wide, and another zero could have counted. Its energy hasn't been tested against measurement."], "structure": {"cell": {"a": 16.67, "b": 4.379, "c": 10.26, "beta": 125.3}, "sites": [["Y", "2a", 0, 0, 0], ["Y", "4i", 0.3034, 0, 0.2926], ["Pt", "4i", 0.1176, 0, 0.8326], ["Pt", "4i", 0.339, 0, 0.7365], ["In", "2c", 0, 0, 0.5], ["In", "4i", 0.1631, 0, 0.4287], ["In", "4i", 0.3185, 0, 0.9751], ["In", "4i", 0.4915, 0, 0.7076]], "relaxed_in": "r²SCAN", "starting_structure": "a calculated one from the Alexandria database"}, "values": {"unscreened_plasma_energy_of_free_electrons_eV": 3.6, "least_unscreened_plasma_energy_over_polarisations_eV": 2.62, "polarisation_of_plasmon_and_onset": "in the direction in which the crystal conducts best", "lowest_plasmon_eV": 12.79, "interband_onset_eV": null, "reflectance_percent": {"450 nm": 50, "550 nm": 59, "633 nm": 64, "650 nm": 64}, "permittivity_at_633_nm": {"ε1": -9.1, "ε2": 19}, "interband_ε2": {"0.5 eV": 82, "0.75 eV": 68, "1 eV": 48, "1.25 eV": 33, "1.5 eV": 28, "2 eV": 18, "3 eV": 11, "5 eV": 7.3}, "plasmonic_quality_−ε1/ε2_at_633_nm": 0.49, "colour_CIELAB": {"L*": 81, "a*": 1, "b*": 8, "C*": 8}, "sunlight_absorbed_by_an_opaque_piece_percent": 37, "daylight_through_a_10_nm_film_percent": 28, "width_of_hyperbolic_range_eV": 0.0, "absorption_of_a_small_sphere_in_water_um2_per_um3": {"400 to 700 nm": 20, "700 to 1350 nm": 4.4}, "mean_interband_ε2_from_800_to_2500_nm": 49}, "ground_state": {"method": "r²SCAN", "program": "dft", "energy_above_hull_meV_per_atom": 57, "magnetic_order": "none"}, "notes_on_the_results": {"notes": ["The free electrons' plasma energy is 3.60 eV (4.9 along b, 2.9 at 57° from a and 2.6 at 22° from c). The plasmon is given for light polarised in the direction in which the crystal conducts best. That polarisation's ε₁ first rises through zero at 3.37 eV, but with an ε₂ of 8.5 that is too damped to count as a plasmon. The lowest zero that is sharp, or has little loss, is the plasmon at 12.79 eV.", "For light polarised in the direction in which the crystal conducts best, the ε₂ of the transitions between bands is already over 1 at 0.3 eV, the lowest energy that is looked at, so no onset is given. A clear window, in which it stays under 1 just above the plasmon, is looked for only where the plasmon lies under 5 eV.", "At 633 nm, depending on the polarisation, the reflectance runs from 62 to 65%, a contrast of 3 points.", "The absorption of a small sphere of it in water has no strong, clear peak between 0.5 and 5 eV, but rises to 71 μm² per μm³ by 5 eV. The sphere's plasmon needs ε₁ near −3.5 and a small ε₂.", "From 0.3 eV, the lowest energy that is looked at, to 0.75 eV, ε₁ is negative for one polarisation and positive for another, and that is the widest of several such stretches. But to count as hyperbolic it has to be larger in size than ε₂ in both, and no such range is 0.05 eV wide. Within that stretch it comes nearest at 0.56 eV, where ε is −56 + 81i along b and 22 + 93i at 12° from a."]}, "run_times": {"this_property": ["r²SCAN single point with independent-particle optics (14 atoms, 240 k-points, 222 bands, k·p interpolation between the k-points): 65 s on 16 vCPUs (AMD EPYC)."]}}